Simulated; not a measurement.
{"formula": "SrCaNF", "space_group": "R3m", "property": "dielectric response", "method": {"name": "r²SCAN perturbation theory, at 0 K", "program": "dft", "known_error": "In our tests against measurements, in r²SCAN, electronic permittivities of main-group and closed-shell compounds were typically 4% too high (65 crystals), and static ones under 20 were 4% off (85, mostly measured at room temperature)."}, "notes": ["The indices and the reflectance, at normal incidence, hold well below the gap and above the vibrations, and the polarisability is by Clausius and Mossotti's relation. A single permittivity is a mean over directions, and the single index and the reflectance follow from the mean electronic permittivity. The principal indices are listed lowest first, and the birefringence is their spread.", "Tensors have x along a and y in the plane of a and b, and a Born tensor is that of the atom at its site's listed position, with a row for each direction of the field.", "The listed frequencies are harmonic, at Γ and transverse, with each degenerate set given once. Stability away from Γ wasn't calculated.", "The static permittivity is for a cell that keeps its shape, so it leaves out any part from a piezoelectric strain.", "The remaining notes are on the crystal's structure and ground state.", "The gap in r²SCAN is typically 20 to 30% too narrow, by our tests."], "caution": "Some of these results are doubtful; see the notes after them.", "values": {"static_permittivity": 18.7, "electronic_permittivity": 4.15, "ionic_permittivity": 14.5, "refractive_index": 2.04, "principal_refractive_indices": [1.91, 2.099, 2.099], "birefringence": 0.188, "reflectance_below_the_gap": 0.117, "electronic_polarisability_Å3_per_formula_unit": 8.34, "static_permittivity_tensor": [[21.8, 0, 0], [0, 21.8, 0], [0, 0, 12.4]], "electronic_permittivity_tensor": [[4.4, 0, 0], [0, 4.4, 0], [0, 0, 3.65]], "born_charges_e": [{"site": "Sr", "mean": 2.28, "tensor": [[2.45, 0, 0], [0, 2.45, 0], [0, 0, 1.95]]}, {"site": "Ca", "mean": 2.18, "tensor": [[2.35, 0, 0], [0, 2.35, 0], [0, 0, 1.85]]}, {"site": "N", "mean": -2.88, "tensor": [[-3.36, 0, 0], [0, -3.36, 0], [0, 0, -1.9]]}, {"site": "F", "mean": -1.59, "tensor": [[-1.44, 0, 0], [0, -1.44, 0], [0, 0, -1.9]]}], "infrared_active_frequencies_cm-1": [130, 143, 180, 281, 316, 459], "permittivity_that_each_adds": [7.44, 0.04, 2.66, 0.03, 4.13, 0.24], "other_optical_frequencies_cm-1": [], "highest_polar_longitudinal_frequency_cm-1": 519}, "structure": {"cell": {"a": 3.644, "c": 17.791}, "sites": [["Sr", "3a", 0, 0, 0], ["Ca", "3a", 0, 0, 0.4805], ["N", "3a", 0, 0, 0.7462], ["F", "3a", 0, 0, 0.2378]], "relaxed_in": "r²SCAN", "starting_structure": "a calculated one from the Open Quantum Materials Database"}, "ground_state": {"method": "r²SCAN", "program": "dft", "energy_above_hull_meV_per_atom": 21, "magnetic_order": "none"}, "notes_on_the_results": {"notes": ["The k-mesh may be coarse for the vibrations. It wasn't refined further, since a small error in their forces would change the static permittivity by under 4%.", "Of the 14.5 that the ions add to the mean permittivity, 7.44 comes from the vibration at 130 cm⁻¹ (kinetic energy 85% F and 11% Sr), 4.13 from that at 316 cm⁻¹ (89% N) and 2.66 from that at 180 cm⁻¹ (81% F and 13% Sr). The polar vibrations' mean frequency, weighted by what each adds and taken over inverse squares, is 160 cm⁻¹.", "The lowest optical vibration's kinetic energy is 85% F and 11% Sr, and the highest one's 87% N."]}, "run_times": {"this_property": ["r²SCAN DFPT Γ-point phonons, permittivity and Born charges with their ground state (4 atoms, 242 k-points, further k-points of its own for the field's response): 27 s on 4 vCPUs (Intel Xeon)."]}}